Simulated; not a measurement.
{"formula": "Ti3SnO", "space_group": "Pm-3m", "property": "optical response and colour of a metal", "method": {"name": "r²SCAN", "program": "dft", "known_error": "In our tests on 21 metals, its reflectance near 633 nm missed the measured one by 4 percentage points in the median, but by 19 to 28 in copper, TiN and AuAl₂, and in an earlier test by 38 in VN."}, "notes": ["The spectrum is that of independent particles, without local fields or spin–orbit coupling. The free electrons' damping isn't calculated, but taken as 0.1 eV. The transitions between bands are smeared by 0.1 eV, and their lifetimes, which would smooth peaks and dips, are left out.", "A reflectance is a flat surface's at normal incidence, and the colour is that of its mirror reflection in daylight. They and ε are means over polarisations. The film is free-standing and has that mean ε, and the sunlight is AM1.5G. The sphere is far smaller than the wavelength, and a value for a range is a mean over photon energy. The dip is the lowest clear local minimum from 390 to 750 nm, and its place is only rough.", "These are the figures of the magnetic order that is given, and can change much with that order. The plasma energy and colour can be far off if the moments are false.", "The lowest plasmon is taken as the first energy at which ε₁ rises through zero with an ε₂ under 2, or under 5 if that zero is sharp. The strongest peak of energy loss can lie far higher. Over 8 eV ε₁ often grazes zero, so the plasmon can be many eV wide, and another zero could have counted. Its energy hasn't been tested against measurement.", "The remaining notes are on the crystal's structure and ground state.", "r²SCAN can give a metal moments that are too large, or that the real one lacks, and can choose the wrong order."], "caution": "The crystal's structure or ground state is in some doubt; see the notes after the results.", "structure": {"cell": {"a": 4.207}, "sites": [["Ti", "3c", 0, 0.5, 0.5], ["Sn", "1a", 0, 0, 0], ["O", "1b", 0.5, 0.5, 0.5]], "relaxed_in": "r²SCAN", "starting_structure": "a calculated one from the Open Quantum Materials Database"}, "values": {"unscreened_plasma_energy_of_free_electrons_eV": 4.02, "lowest_plasmon_eV": 8.56, "interband_onset_eV": null, "reflectance_percent": {"450 nm": 42, "550 nm": 58, "633 nm": 63, "650 nm": 64}, "permittivity_at_633_nm": {"ε1": -8.8, "ε2": 18}, "dip_in_reflectance": {"wavelength_nm": 440, "reflectance_percent": 40}, "interband_ε2": {"0.5 eV": 33, "0.75 eV": 29, "1 eV": 30, "1.25 eV": 32, "1.5 eV": 40, "2 eV": 17, "3 eV": 14, "5 eV": 8.1}, "plasmonic_quality_−ε1/ε2_at_633_nm": 0.48, "colour_CIELAB": {"L*": 80, "a*": -1, "b*": 13, "C*": 13}, "sunlight_absorbed_by_an_opaque_piece_percent": 42, "daylight_through_a_10_nm_film_percent": 29, "absorption_of_a_small_sphere_in_water_um2_per_um3": {"400 to 700 nm": 18, "700 to 1350 nm": 3.7}, "mean_interband_ε2_from_800_to_2500_nm": 32}, "ground_state": {"method": "r²SCAN", "program": "dft", "energy_above_hull_meV_per_atom": 92, "magnetic_order": "ferromagnetic"}, "notes_on_the_results": {"notes": ["The mean ε₁ first rises through zero at 0.70 eV, but with an ε₂ of 33 that is too damped to count as a plasmon. The lowest zero that is sharp, or has little loss, is the plasmon at 8.56 eV.", "Up to 8 eV, the mean ε₂ of the transitions between bands has local peaks of 40 at 1.5 eV, 16 at 3.1 eV and 10 at 5.6 eV. It is already over 1 at 0.3 eV, the lowest energy that is looked at, so no onset is given. A clear window, in which it stays under 1 just above the plasmon, is looked for only where the plasmon lies under 5 eV.", "Between 0.5 and 5 eV, a small sphere of it in water absorbs with its most prominent peak at 2.70 eV, where its cross-section for each volume is 26 μm² per μm³ and ε is −0.56 + 10i. By 5 eV that cross-section has risen further, to 56. The sphere's plasmon needs ε₁ near −3.5 and a small ε₂.", "The remaining notes are on the crystal's structure and ground state.", "Another structure of this formula, one from OQMD in space group Cmcm, lies 33 meV per atom below the crystal."]}, "run_times": {"this_property": ["r²SCAN single point with independent-particle optics (5 atoms, 12×12×12 k-mesh, 39 empty bands, spin-polarised): 2.9 min on 4 vCPUs (AMD EPYC)."]}}